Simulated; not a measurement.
{"formula": "YAgCr2O8", "space_group": "I-4", "property": "spin–orbit splittings at the band edges", "method": {"name": "r²SCAN with spin–orbit coupling", "program": "dft", "known_error": "In our tests on 11 semiconductors with no atom heavier than tellurium, r²SCAN's split-off energies were typically 5% under the measured ones (in Carrier and Wei, arXiv:cond-mat/0403409), while its gaps are usually too narrow, and its spin splittings have had only one test against measurement (Sakano et al., arXiv:1205.3005)."}, "notes": ["The bands, and so the gap, were made self-consistent with spin–orbit coupling, with no atom moved.", "Coordinates of k are in the reciprocal axes of the conventional cell.", "The remaining notes are on the crystal's structure and ground state.", "The gap in r²SCAN is typically 20 to 30% too narrow, by our tests."], "values": {"r²SCAN_gap_without_the_coupling_eV": 1.44, "r²SCAN_gap_with_the_coupling_eV": 1.36, "valence_top_at": "near k = (0.1, 0.46, 0.1)", "conduction_bottom_at": "near k = (0, 0, 0.25)", "valence_spin_splitting_meV": 100, "conduction_spin_splitting_meV": 0}, "structure": {"cell": {"a": 5.024, "c": 11.407}, "sites": [["Ag", "2a", 0, 0, 0], ["Y", "2c", 0, 0.5, 0.25], ["Cr", "2b", 0, 0, 0.5], ["Cr", "2d", 0, 0.5, 0.75], ["O", "8g", 0.12, 0.2427, 0.4178], ["O", "8g", 0.1363, 0.7453, 0.8254]], "relaxed_in": "r²SCAN", "starting_structure": "a calculated one, made by putting other elements into a structure from the Materials Project or the Crystallography Open Database and relaxing it with the learned potential PET-OMat"}, "ground_state": {"method": "r²SCAN", "program": "dft", "energy_above_hull_meV_per_atom": 7, "magnetic_order": "none"}, "notes_on_the_results": {"notes": ["Without the coupling, neither edge is a threefold level that lies clear of the other bands, so no split-off energy is given.", "Spins at the valence edge: the band's two branches lie 101 meV apart. The edge is a valley away from the k-points at which time reversal makes them meet, so it has no linear coefficient. Of such points the band comes nearest to the edge at the zone-boundary point k = (0.5, 0, 0.5), 32 meV lower, near which its branches part by 2αk, with α of 0.34 eV Å roughly along [0 1 0], 0.10 along [3 1 −1], and next to nothing at right angles to both.", "Spins at the conduction edge: the band's two branches lie within 1 meV of each other. The edge lies 0.138 Å⁻¹ from Γ, where time reversal makes them meet, and 5.7 meV lower than the band there. That is more than the splitting, so the edge has been moved by something else, and no linear coefficient describes it."]}, "run_times": {"this_property": ["r²SCAN+SOC single point with band energies (12 atoms, 75 k-points, with a search for the band edges over many further k-points): 21 s on 16 vCPUs (AMD EPYC)."]}}